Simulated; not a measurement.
{"formula": "Ag2Nb4O11", "space_group": "R3c", "property": "band gap", "method": {"name": "HSE06, without phonons or spin–orbit coupling, but for the values that name the coupling", "program": "dft", "known_error": "In our tests on 25 oxides of early transition metals to which it gave 2 to 4 eV, HSE06 missed the measured gap, mostly an edge of absorption, by 0.4 eV on average, and was usually too wide."}, "notes": ["HSE06's band edges were sought on its k-mesh, at points where the ground state's bands lie at or near their edges, and where its own levels pointed to a narrower gap. So a place that symmetry doesn't fix is usually taken from those bands, and is only rough.", "Coordinates of k are in the reciprocal axes of the conventional cell.", "The remaining notes are on the crystal's structure and ground state.", "A measured crystal that otherwise matches it is reported with a distortion to a lower symmetry, which the calculated one lacks."], "values": {"band_gap_eV": 3.83, "gap_type": "indirect, but nearly direct", "valence_top_at": "near k = (0.11, 0.11, 0)", "conduction_bottom_at": "near k = (0.2, 0.2, 0)", "least_direct_gap_eV": 3.85, "least_direct_gap_at": "near k = (0.2, 0.2, 0)", "band_gap_with_spin_orbit_eV": 3.75}, "measured": ["Measured: band gap 3.1 eV.", "Measured: smallest direct gap 3.3 eV (powder, UV-visible diffuse reflectance)."], "structure": {"cell": {"a": 6.208, "c": 37.245}, "sites": [["Ag", "6a", 0, 0, 0], ["Ag", "6a", 0, 0, 0.1585], ["Nb", "6a", 0, 0, 0.3272], ["Nb", "18b", 0.0038, 0.3663, 0.0795], ["O", "6a", 0, 0, 0.2405], ["O", "6a", 0, 0, 0.4263], ["O", "18b", 0.0356, 0.2772, 0.3634], ["O", "18b", 0.0833, 0.3878, 0.4685], ["O", "18b", 0.0856, 0.4176, 0.2484]], "relaxed_in": "r²SCAN", "starting_structure": "a calculated one from the Materials Project"}, "ground_state": {"method": "r²SCAN", "program": "dft", "energy_above_hull_meV_per_atom": 5, "band_gap_eV": 2.72, "magnetic_order": "none"}, "notes_on_the_results": {"notes": ["At their nearest, the two edges' k-points lie 0.17 Å⁻¹ apart.", "The gap with spin–orbit coupling is HSE06's, less the 0.08 eV that the coupling takes from the gap in r²SCAN on this structure.", "The remaining notes are on the crystal's structure and ground state.", "The crystal's relaxation began in space group R3 with 34 atoms in the primitive cell, and ended within 0.03 Å of the higher symmetry of space group R3c."]}, "run_times": {"this_property": ["HSE06 single point with band energies (34 atoms, 32 k-points, bands at 2 k-points): 1.9 min on 16 vCPUs (AMD EPYC).", "r²SCAN+SOC single point with band energies (34 atoms, 32 k-points, with a search for the band edges over many further k-points): 1.8 min on 16 vCPUs (AMD EPYC).", "Together these used 58 vCPU-minutes.", "Of these, the runs added for a study of the band edges with spin–orbit coupling (methods run: r²SCAN+SOC) used 28 vCPU-minutes.", "A calculation may also rest on runs that weren't added for it."]}}